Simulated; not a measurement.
{"formula": "Sr3Co2O5Cl2", "space_group": "Imm2", "property": "lattice thermal conductivity", "of": {"temperature_K": 300}, "method": {"name": "the phonons' Boltzmann equation with three-phonon, four-phonon and isotope scattering but none by spins, and wave-like tunnelling between branches, on forces from r²SCAN+U", "program": "The DFT code, phono3py 4.13 and FourPhonon 1.3, with our own scripts for the force constants", "known_error": "Our test against measurement left out runs that failed such a check."}, "notes": ["An element's sites are numbered in the order in which the structure lists them.", "Wavevectors q are in the reciprocal axes of the conventional cell. After ≡ comes the shortest equivalent one.", "The remaining notes are on the crystal's structure and ground state.", "In our tests on oxides, the gap in r²SCAN with a U missed measured ones by 0.5 eV on average, and was about as often too wide as too narrow.", "r²SCAN+U can choose the wrong magnetic order, or give one to a crystal that really has none.", "With a U, an order of the d orbitals can distort a crystal far more than it really does."], "caution": "Some of these results are doubtful; see the notes after them.", "structure": {"cell": {"a": 4.075, "b": 23.987, "c": 3.76}, "sites": [["Sr", "2a", 0, 0, 0], ["Sr", "4d", 0, 0.1552, 0.0044], ["Co", "4d", 0, 0.4218, 0.0071], ["O", "2b", 0, 0.5, 0.973], ["O", "4d", 0, 0.0847, 0.5039], ["O", "4d", 0, 0.4076, 0.4985], ["Cl", "4d", 0, 0.2961, 0.0031]], "relaxed_in": "r²SCAN+U (U = 2.3 eV on Co)", "starting_structure": "a measured one from the Crystallography Open Database"}, "values": {"conductivity_W_per_m_K": null}, "ground_state": {"method": "r²SCAN+U", "program": "dft", "energy_above_hull_meV_per_atom": 16, "magnetic_order": "antiferromagnetic"}, "notes_on_the_results": {"notes": ["The conductivity isn't settled, since the fitted force constants miss the cubic forces by 27.8%, where the limit is 25%. That is a failure of the fit, which in a magnet or a metal can come of the electrons changing their state as the atoms move.", "The solution itself came to 2.11 W/(m K), as a mean over directions. That and the figures below may be far off, and count as no values. The force constants were fitted to the forces in 58 randomly displaced supercells, with Born charges found by perturbation theory with PBEsol+U, on the crystal as relaxed in that, with a U of 3.32 eV on Co.", "By direction, the solution came to 2.79 W/(m K) along a, 1.05 along b and 2.48 along c.", "The forces are those of the antiferromagnetic state that was calculated, at 0 K. Its spins or orbitals then have less symmetry than the crystal, so the fit averages the force constants over their domains, and misses the harmonic forces by 4.3%. Heat that the spins carry is left out, and so is their scattering of phonons. That scattering would lower the lattice's part, above all where the spins are disordered. In our test at 300 K, MnF₂, MnO and MnTe, and NiO and Fe₂O₃ with a U, came out at 0.7 to 1.4 times their measured conductivities, but Cr₂O₃ at 3.4 times.", "The heat capacity is 2.35 MJ/(m³ K). In displacements as large as classical thermal motion's, the cubic forces are 18% of the harmonic ones. The strongest bonds set that figure, which says little of a loosely held atom. Over all the modes, most of which carry little heat, the phonons' widths are on average 5.9% of their frequencies. Four-phonon collisions make 12% of the scattering of those that carry the heat.", "Half of the heat is carried by phonons below 73 cm⁻¹, and nine tenths below 291, in a spectrum that reaches 710 and whose widest gap runs from 620 to 684. Half is carried by free paths of over 7.3 nm, in modes that hold 1.8% of the heat capacity. Half is carried by phonons that are faster than 2.5 km/s, and half by those that live longer than 2.9 ps. These medians follow whichever modes still carry the heat, so more scattering can raise them. Those figures are of the mean over directions. In the worst one, half of the heat is carried by modes that hold 0.04% of the heat capacity, and the carriers' velocities have a median component that way of 2.3 km/s, and their lifetimes a median of 17 ps. In the best, those are 0.97%, 2.2 km/s and 2.9 ps.", "By frequency, in steps of 50 cm⁻¹ from zero, the shares of the heat are 36, 21, 19, 7, 4, 3, 3 and 3%, with 4% above 400. By branch, counted from the lowest at each wavevector, the first 6 carry 17, 22, 10, 4, 4 and 3%, and the other 30 together 40%.", "These are the 8 modes with the largest shares of the heat on this mesh of 726 wavevectors, each with its number of equivalent wavevectors, its frequency, speed and lifetime, and their joint share: branch 2 at q = (1/11, 1/3, 0), ×4, 33 cm⁻¹, 3.7 km/s, 14 ps, 2.5%; branch 2 at q = (0, 1/3, 0), ×2, 14 cm⁻¹, 2.9 km/s, 70 ps, 2.4%; branch 2 at q = (0, 1/3, 1/11), ×4, 35 cm⁻¹, 3.7 km/s, 11 ps, 2.1%; branch 2 at q = (1/11, 0, 0), ×2, 30 cm⁻¹, 3.9 km/s, 17 ps, 2.1%; branch 3 at q = (0, 1/3, 0), ×2, 18 cm⁻¹, 3.5 km/s, 41 ps, 2.0%; branch 2 at q = (0, 0, 1/11), ×2, 32 cm⁻¹, 3.9 km/s, 13 ps, 1.8%; branch 1 at q = (0, 1/3, 0), ×2, 12 cm⁻¹, 2.8 km/s, 55 ps, 1.7%; branch 1 at q = (1/11, 0, 0), ×2, 22 cm⁻¹, 3.0 km/s, 23 ps, 1.7%. The modes nearest Γ also stand for the longer waves that the mesh misses, so their shares, and those of the lowest frequencies, depend on the mesh.", "It would be 14% higher without four-phonon scattering, the same with one isotope of each element, and 1% lower by relaxation times, which treat every collision as resisting the flow. Tunnelling between modes gives 23% of it, or 0.50 W/(m K), which is left out of the shares of the heat above. Our own correction for the longest sound waves, which phono3py's mesh samples poorly, gives 7% of the conductivity. In grains of 100 nm, whose walls scatter every phonon, it is 1.88 W/(m K), or 89% as much. That includes 0.50 W/(m K) of tunnelling, which was calculated again with the walls' scattering added to the modes' widths. Of the heat in those grains, tunnelling aside, half is carried below 95 cm⁻¹ and nine tenths below 306, and the lowest three branches carry 42%. With tunnelling, the conductivity within such a grain is 2.49 W/(m K) along a, 0.83 along b and 2.31 along c. Tunnelling isn't calculated again for the mean values without four-phonon scattering and with one isotope of each element, but is held at 0.50 W/(m K).", "By the fitted force constants, the lowest optical mode at Γ is 63 cm⁻¹, moving the atoms mostly along c, with 56% of its kinetic energy on Sr (56% on Sr2), 20% on Co, 13% on Cl and 11% on O; and the lowest mode of the waves that double the cell, at the zone-boundary point q = (0, 0, 1) ≡ (0, 1, 0), is 31 cm⁻¹, moving the atoms mostly along c, with 53% of its kinetic energy on Sr (29% on Sr2 and 23% on Sr1), 25% on Co and 16% on O. Under 40 cm⁻¹ the fit can be off by tens of cm⁻¹, and can hide a weak instability. A mode can be low because its atoms are heavy, so these shares needn't show which atom is held most loosely.", "At 300 K its phonons are strongly damped. Heat then also shifts their frequencies, which is left out, and can change the value by a third or more.", "A separate calculation of its harmonic spectrum, by frozen waves, found no imaginary mode at its own wavevectors.", "The remaining notes are on the crystal's structure and ground state.", "The crystal's relaxation began in space group I4/mmm with 12 atoms in the primitive cell, and didn't keep that symmetry."]}, "run_times": {"this_property": ["Drawing of randomly displaced supercells: 1 s on 4 vCPUs (AMD EPYC).", "r²SCAN+U single point, 62 runs (spin-polarised): from 54 s (72 atoms, 6 k-points) to 13 min (120 atoms, 2×2×2 k-mesh) on 16 vCPUs (AMD EPYC), summing to 3.0 h.", "PBEsol+U single point, 3 runs (24 atoms, spin-polarised): from 15 s (32 k-points) to 32 s (120 k-points) on 16 vCPUs (AMD EPYC), summing to 62 s.", "PBEsol+U single point, 2 runs (24 atoms, 15 k-points, spin-polarised, light settings): 17 to 18 s each on 4 vCPUs (AMD EPYC).", "PBEsol+U search for the lowest filling of the orbitals, 2 runs (24 atoms, 9 k-points, spin-polarised, light settings): 13 to 59 s each on 4 vCPUs (AMD EPYC).", "PBEsol+U relaxation, 2 runs (24 atoms, spin-polarised): 35 s (100 k-points, 2 steps) and 43 s (60 k-points, 9 steps) on 16 vCPUs (AMD EPYC).", "PBEsol+U single point with band energies, 4 runs (24 atoms, 100 k-points, spin-polarised): from 31 s (bands at 17 k-points) to 81 s (bands at 141 k-points) on 16 vCPUs (AMD EPYC), summing to 3.9 min.", "PBEsol+U DFPT permittivity and Born charges with their ground state (24 atoms, 72 k-points, further k-points of its own for the field's response, spin-polarised): 5.3 min on 16 vCPUs (AMD EPYC).", "phono3py and FourPhonon, phonon Boltzmann transport with three-phonon scattering and randomly sampled four-phonon processes, after a fit of force constants to given forces (12 atoms, 726 three-phonon q-points): 5.3 min on 16 vCPUs (AMD EPYC).", "Together these used 53 vCPU-hours."]}}